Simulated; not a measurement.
{"guest": "Cu", "face": "TiSi(210)", "about": "Cu in place of Si, from the face inwards. That bears on whether it gathers at the face of a growing film of TiSi, or is buried in it. The face was cut from the crystal with a = 6.52, b = 3.63, c = 4.99 Å, with Si and Ti outermost.", "method": "Plane-wave PAW DFT in VASP 6.6.1, with its usual datasets at 450 eV. rev-vdW-DF2 made the structures, from the proposals of the learned potential PET-MAD. RPBE, BEEF-vdW and r²SCAN+rVV10 are single points on those, with all lengths scaled to each one's own lattice. The face is an ideal one, in a small cell with no other defect, and energies are electronic unless they say otherwise. The slab is Ti40Si40, 10.6 Å thick with its lowest 24 atoms held, in a cell of 0.97 nm² by 24 Å. Its k-mesh is 2×2 shifted for structures and 3×4 shifted for energies, which are extrapolated from a Gaussian smearing of 0.2 eV, and have a dipole correction. The slab's runs have no spin, and each state was tested for a magnet from one start in rev-vdW-DF2. Against rev-vdW-DF2's, lengths are +1.0% in RPBE, +0.1% in BEEF-vdW, -0.2% in r²SCAN+rVV10. The guest is counted from solid Cu, and the atom that it replaces from solid Si, which needn't be in equilibrium with this compound.", "search": "One Si atom was replaced in each of 4 of its planes. At each site, PET-MAD relaxed 32 starts up to 1.5 Å off the site, and DFT the lowest one or two that stayed within 2.4 Å of it and left the other atoms on theirs. Any structure in which whole planes of the film had slid was set aside, even if lower, since these values are for the unfaulted film. The guest may be lower between the atoms, on top of the face, or where a neighbour has filled the site, none of which is sought here, and nor is any barrier.", "known_errors": ["Our check against measurements, mostly quoted ones, had only lone atoms in pure metals, with no halogen and only two on a lattice site. It added the interstitials' zero-point energies. For the deepest H's energy against the enthalpy of solution in the bulk, in 14 cases (H), rev-vdW-DF2 was off by a mean 0.11 eV (24% of their mean size), and by 21% in the changes between them, which met our mark. The first figure is 42% in RPBE, 52% in BEEF-vdW and 23% in r²SCAN+rVV10. For the face's state against the deepest, beside the enthalpy of segregation, in 15 cases (C, S, Si and H), rev-vdW-DF2 was off by a mean 0.29 eV (23% of their mean size), and by 56% in the changes between them, which missed our mark. The first figure is 25% in RPBE, 25% in BEEF-vdW and 30% in r²SCAN+rVV10. Those on a lattice site were off by 0.70 eV (50%) and 0.75 eV (79%), against measurements that we had marked beforehand as weak.", "In random samples, the differences between a case's states and tops moved by a mean 0.01 eV (1% of their mean size) and at most 0.10 eV, in 174 cases, with two more k-points each way in rev-vdW-DF2. Lone atoms' formation energies then moved by a mean 0.01 eV (1% of their mean size) and at most 0.14 eV, in 171 cases. The Bader charges' grid wasn't tested.", "Our DFT code, a second code with its own datasets, differed on the energies between states and tops by a mean 0.02 eV (1% of their mean size) and at most 0.14 eV, in 122 cases, and in r²SCAN+rVV10 by a mean 0.02 eV (1% of their mean size) and at most 0.15 eV, in 122 cases. It didn't repeat the formation energies.", "On lattice sites, a larger slab moved those differences in rev-vdW-DF2 by a mean 0.11 eV (13% of their mean size) and at most 0.53 eV, in 18 cases, and the formation energies by a mean 0.09 eV (5% of their mean size) and at most 0.59 eV, in 20 cases.", "Between the atoms, a larger slab moved those differences in rev-vdW-DF2 by a mean 0.08 eV (4% of their mean size) and at most 0.37 eV, in 9 cases, and the formation energies by a mean 0.05 eV (4% of their mean size) and at most 0.20 eV, in 9 cases.", "With three times the starts, on the same potential, 1 of 119 states and 1 of 15 tops were new or over 0.05 eV lower."], "sites": [{"site_under_the_outermost_atoms_Å": 0.0, "the_guest_lies": "in the site", "formation_energy_eV": {"rev-vdW-DF2": 2.0, "RPBE": 1.91, "BEEF-vdW": 1.94, "r²SCAN+rVV10": 2.26, "range": "0.35 eV, 17% of their mean size", "signs": "agree"}, "energy_over_that_at_5.0_Å_eV": {"rev-vdW-DF2": 0.67, "RPBE": 0.64, "BEEF-vdW": 0.54, "r²SCAN+rVV10": 0.89, "range": "0.35 eV, 51% of their mean size", "signs": "agree"}, "in_rev-vdW-DF2": {"move_off_the_site_Å": 0.06, "height_over_the_clean_face's_outermost_atoms_Å": -0.06, "nearest_neighbours_Å": {"Si": [2.35], "Ti": [2.58, 2.59, 2.65, 2.7, 2.79]}, "bader_charge_e": -0.9, "largest_move_of_a_film_atom_Å": 0.06, "it_and_its_neighbours_Å": "Cu 0.00 0.00 -0.06; Si 0.95 2.06 -0.69; Ti -2.32 -1.07 -0.41; Ti 0.08 0.13 -2.64; Ti 0.64 -2.44 -0.85; Ti 2.67 0.06 -0.44; Ti -1.65 2.11 -0.86"}}, {"site_under_the_outermost_atoms_Å": 0.7, "the_guest_lies": "in the site", "formation_energy_eV": {"rev-vdW-DF2": 1.64, "RPBE": 1.62, "BEEF-vdW": 1.69, "r²SCAN+rVV10": 1.77, "range": "0.15 eV, 9% of their mean size", "signs": "agree"}, "energy_over_that_at_5.0_Å_eV": {"rev-vdW-DF2": 0.3, "RPBE": 0.34, "BEEF-vdW": 0.28, "r²SCAN+rVV10": 0.4, "range": "0.12 eV, 36% of their mean size", "signs": "agree"}, "in_rev-vdW-DF2": {"move_off_the_site_Å": 0.16, "height_over_the_clean_face's_outermost_atoms_Å": -0.82, "nearest_neighbours_Å": {"Si": [2.36, 2.38], "Ti": [2.53, 2.56, 2.64, 2.64, 2.68, 2.81]}, "bader_charge_e": -1.02, "largest_move_of_a_film_atom_Å": 0.05, "it_and_its_neighbours_Å": "Cu 0.00 0.00 -0.82; Si -2.18 0.43 -0.03; Si 0.26 1.62 -2.54; Ti 1.67 -1.87 -0.43; Ti -1.48 -2.09 -0.81; Ti 2.35 1.19 -0.84; Ti -0.62 2.53 -0.42; Ti 0.93 -0.91 -3.16; Ti -2.05 0.45 -2.69"}}, {"site_under_the_outermost_atoms_Å": 3.4, "the_guest_lies": "in the site", "formation_energy_eV": {"rev-vdW-DF2": 1.37, "RPBE": 1.33, "BEEF-vdW": 1.46, "r²SCAN+rVV10": 1.41, "range": "0.13 eV, 9% of their mean size", "signs": "agree"}, "energy_over_that_at_5.0_Å_eV": {"rev-vdW-DF2": 0.04, "RPBE": 0.05, "BEEF-vdW": 0.05, "r²SCAN+rVV10": 0.04, "range": "0.01 eV, of values near zero", "signs": "agree"}, "in_rev-vdW-DF2": {"move_off_the_site_Å": 0.04, "height_over_the_clean_face's_outermost_atoms_Å": -3.37, "nearest_neighbours_Å": {"Si": [2.3, 2.3], "Ti": [2.54, 2.57, 2.61, 2.61, 2.61, 2.77, 2.77]}, "bader_charge_e": -1.14, "largest_move_of_a_film_atom_Å": 0.07, "it_and_its_neighbours_Å": "Cu 0.00 0.00 -3.37; Si -0.88 -1.97 -2.58; Si 1.49 -0.83 -4.92; Ti -0.03 -0.06 -0.84; Ti -0.17 1.21 -5.64; Ti 2.35 1.10 -3.14; Ti -0.59 2.44 -2.65; Ti -2.60 0.00 -3.14; Ti 1.72 -2.05 -2.65; Ti -0.81 -1.96 -5.16"}}, {"site_under_the_outermost_atoms_Å": 5.0, "the_guest_lies": "in the site", "formation_energy_eV": {"rev-vdW-DF2": 1.34, "RPBE": 1.28, "BEEF-vdW": 1.4, "r²SCAN+rVV10": 1.37, "range": "0.12 eV, 9% of their mean size", "signs": "agree"}, "in_rev-vdW-DF2": {"move_off_the_site_Å": 0.05, "height_over_the_clean_face's_outermost_atoms_Å": -4.94, "nearest_neighbours_Å": {"Si": [2.31, 2.31], "Ti": [2.59, 2.6, 2.61, 2.61, 2.62, 2.76, 2.78]}, "bader_charge_e": -1.08, "largest_move_of_a_film_atom_Å": 0.06, "it_and_its_neighbours_Å": "Cu 0.00 0.00 -4.94; Si -0.20 -1.70 -3.39; Si 2.11 -0.49 -5.74; Ti 1.53 2.08 -5.14; Ti -1.65 1.89 -5.62; Ti -0.89 0.83 -2.64; Ti 0.11 -0.03 -7.55; Ti -2.29 -1.25 -5.13; Ti 0.64 -2.60 -5.62; Ti 2.05 -0.47 -3.12"}}], "run_times": ["rev-vdW-DF2 single points on a crystal at several volumes in VASP, 3 runs (1 to 8 atoms): 395 to 549 s each on 16 vCPUs (AMD EPYC, Intel Xeon).", "RPBE single points on a crystal at several volumes in VASP, 3 runs (1 to 8 atoms): 23 to 211 s each on 16 vCPUs (AMD EPYC, Intel Xeon).", "BEEF-vdW single points on a crystal at several volumes in VASP, 3 runs (1 to 8 atoms): 333 to 566 s each on 16 vCPUs (AMD EPYC, Intel Xeon).", "r²SCAN+rVV10 single points on a crystal at several volumes in VASP, 3 runs (1 to 8 atoms): 81 to 863 s each on 16 vCPUs (AMD EPYC).", "a search with the learned potential PET-MAD, 5 runs (80 atoms): 45 to 83 s each on 16 vCPUs (AMD EPYC).", "rev-vdW-DF2 relaxation of a slab in VASP, with the learned potential PET-MAD choosing the steps, 6 runs (80 atoms): 752 to 4,119 s each on 16 vCPUs (AMD EPYC, Intel Xeon).", "rev-vdW-DF2 single point on a slab in VASP, with Bader's charges by critic2, 5 runs (80 atoms): 4,116 to 7,224 s each on 16 vCPUs (AMD EPYC, Intel Xeon).", "RPBE, BEEF-vdW and r²SCAN+rVV10 single points on a slab in VASP, 5 runs (80 atoms): 6,242 to 26,395 s each on 16 vCPUs (AMD EPYC, Intel Xeon).", "rev-vdW-DF2 test for spin in VASP, 5 runs (80 atoms): 1,394 to 9,430 s each on 16 vCPUs (AMD EPYC, Intel Xeon)."]}